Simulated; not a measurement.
{"title": "A matched pair for the selective deposition of Ru: Ru(chd)(CO)₃, with butanal as the inhibitor, on Ru(0001) and on SiO₂", "precursor": "Ru(chd)(CO)₃ [tricarbonyl(1,3-cyclohexadiene)ruthenium]", "inhibitor": "butanal", "co-reactant": "H₂ [hydrogen]", "series": ["Selective deposition: each precursor, after butanal, on two surfaces. The first is bare Ru(0001), and the second is amorphous SiO₂ with 4.1 OH per nm²", "Selective deposition: Ru(chd)(CO)₃ [tricarbonyl(1,3-cyclohexadiene)ruthenium], after each inhibitor, on two surfaces. The first is bare Ru(0001), and the second is amorphous SiO₂ with 4.1 OH per nm²"], "method": "Plane-wave PAW DFT, on periodic slabs. Learned potentials quenched any glass and proposed the poses and paths, and r²SCAN+rVV10 refined the lowest, so it gives the structures, bond lengths and charges. The other functionals' energies are single points on those structures, with hybrids only where the slab has a gap. A lower pose or path may exist, and only a few sorts of first reaction were searched. On a layer those were up to three sorts at what is left of the surface, and one attack on the inhibitor.", "known_errors": "Such calculations failed our test of whether they predict a measured selectivity. A kinetic rule, which we fixed beforehand, turned their energies into a call of growth on one surface, on the other, or with no selectivity. It was right for 22 of 50 published cases (44%), where always saying “no selectivity” is right for 25. Of the 25 selective cases it got 6 and had 3 backwards, and it called 9 of the other 25 selective. Where all the functionals agreed it was right for 19 of 38. On 24 further cases it got 11, as does that same guess. This tests the slabs, the energies and that rule together, and says nothing of any one energy's accuracy. The simpler comparisons of rates that are given here weren't tested themselves, and neither they nor the methods' agreement should be read as a forecast of whether or where a film grows. Each surface is one small, ideal patch, which is taken to stay as it is. A rate is that of the most reactive site that was found, however scarce, so a face with few such sites can seem as reactive as one with many. Steps, grain boundaries, dirt, later reactions, the precursor's decomposition in the gas and the growth of nuclei are left out, so a ratio of first steps' rates isn't a film's selectivity. This method's transition states missed our check against measurements: r²SCAN+rVV10 put 18 of 19, mostly of small molecules on silicon and metals, lower against the gas than experiments do, and was off by 0.38 eV on average (76% of their mean size, or 3.7 decades in a rate at 250 °C), and rev-vdW-DF2 by 0.30 eV (59%). A second check judged r²SCAN+rVV10's mean errors by pass marks that we fixed beforehand. Its measurements are mostly of small molecules, and its desorptions mostly of weakly bound ones, near 200 K. The 55 free-energy barriers to desorption from metals were 22% off, mostly too high, which passes, but is no better than guessing one value for all (rev-vdW-DF2 was 30% off, mostly too low, and misses). Without Au and Ag r²SCAN+rVV10's error is 32%, which would miss. The 31 on bare oxides and graphite were 18% off, which passes (rev-vdW-DF2 was 29% off, and misses). The 20 prefactors of desorption were 1.5 decades off, mostly too high, which only just passes, but is no better than guessing one value for all. The 16 free-energy barriers to a first reaction on metals were 26% off, mostly too low, which misses (rev-vdW-DF2 was 26% off, mostly too low, and misses). The 14 free-energy barriers to a layer's decomposition on metals were 51% off, mostly too high, which misses, and is no better than guessing one value for all (rev-vdW-DF2 was 50% off, and misses). The worst was four times too high, in a perfect layer that left its fragments no free site, and 3 more layers gave no value. The 10 chances that a precursor reacts at a collision were 4.2 decades off, too high in 8, which misses, and is no better than guessing one value for all (rev-vdW-DF2 was 4.0 decades off, too high in 8, and misses). About half of those references are our estimates from the dose that saturates a face, whereas the calculation is for its best site. The 12 chances that H₂ or CH₄ reacts at a collision with a metal were 1.6 decades off, too high in 12, which passes (rev-vdW-DF2 was 1.0 decades off, too high in 10, and passes). The 43 full layers' densities were 27% off, which misses. On metals the outcome was right for 42 of 43 molecules that react on heating, and 18 of 27 that leave whole, which misses. Another 5 of its slowest cases hadn't ended. No rate was checked for a precursor of Mo, Ru or Hf, on a native oxide, or for any precursor on a layer. The SiO₂ slab isn't in its lowest form. The values here count from the slab as it was prepared, unless they say otherwise.", "definitions": "Energies are electronic ones, in eV, with no zero-point term. A binding energy, a top and a reaction energy count from the surface and the molecule apart, and are negative where they lie lower. A reaction's top is its highest saddle, or what stands in for one, and its products may lie higher still. Its barrier is that top above the whole molecule's bound state, as it's given. No barrier was searched between that state and the gas or a path's start, so the desorption barrier is taken as the binding's size. A reaction's values are those of the site where its path was followed, and its product may lie lower at another. A table of the fastest reaction's rates takes each method's own fastest at each temperature. But on a layer each reaction's way in from the gas was followed too, and gives the top where it's the harder step. A layer's loss counts from the intact layer, with any co-reactant apart. It's that of one of the better-held molecules, so a weaker one may go sooner, and the last ones later. A method that has no value for it is given r²SCAN+rVV10's in the fates. Those and the uptakes are a freshly dosed layer's, before any co-reactant. A star marks what is bound to the surface, and ·H a molecule or ligand that has taken up a hydrogen.", "rates": {"about": "Rates are by transition-state theory, from each named method's energies on r²SCAN+rVV10's structures, with a value for each temperature. The spread is the range of the methods' logarithms. rev-vdW-DF2 and optB88-vdW are close kin, so their agreement shows little. Gases are ideal, with their translation, rigid rotation, symmetry number and spin. Calculated vibrations are r²SCAN+rVV10's harmonic ones, of the whole molecule and of the surface's light atoms that it engages. A small imaginary one counts as real, and any under 50 cm⁻¹ is raised to that. Estimated vibrations come from a rule of ours, which turns a gas's rigid motions into soft vibrations and is fitted to calculated ones, so their prefactors are only typical ones. On 919 calculated states, most of them outside that fit, it misses the free energy's thermal part by 12% on average (about 13-fold in a rate at 280 °C), and by far more with bulky ligands, so it's shifted to match a like calculated state where there is one. For a bulky precursor that is bonded or reacting on an insulator's layer, that shift instead comes from fits of ours to how tightly its structure is held, made on about 4,000 calculated states. With each face left out in turn, they miss those states' thermal part by 5% on average (about threefold in a rate at 250 °C). They're less sure in the most crowded states, and at a top that is no saddle. On a conductor's layer the same fits are used, and are less sure, since they were made on insulators. They're corrected there by half of their mean miss on the clean face, for that precursor or else for others. Every site is taken to cover 0.2 nm², to match the calculated one, to ignore its neighbours and to trap each molecule that strikes it while it's empty. Desorption follows from that by detailed balance. “At once” marks a constant over kT/h, about 10¹³ s⁻¹, where this theory fails and no spread is given. A reaction's rate is how fast an unreacted site is converted for good, if that were its only reaction. A product can fall back until its by-product leaves, or until a further step uses it up, which is assumed to take a second. Only the time that a site spends unreacted is counted, unless a reaction's note says otherwise, so a rate can exceed that step's. A layer's group that leaves as a molecule counts as lost only once it's in the gas. An H atom that splits off an arriving molecule on a metal is assumed not to return. The rate includes the wait for a molecule, so it can't exceed the collisions, and methods that all reach that limit may still differ on the barrier. Tunnelling, other conformers and a weakly bound molecule's free gliding are left out, so the spread isn't the whole error. These are single steps on an ideal face, and not rates of growth.", "celsius": [150, 250, 350], "pressures_Pa": {"precursor": 10, "inhibitor": 100, "co-reactant": 100}}, "surfaces": {"Ru(0001)": {"is": "bare Ru(0001)", "work_function_eV": {"r²SCAN+rVV10": 5.15}}, "SiO₂": {"is": "amorphous SiO₂ with 4.1 OH per nm²", "note": "This is one patch of 1.5 nm² of one glass, whose sites differ from each other and from other patches'. It has strained small rings, and hollows about 5 Å deep.", "slab's_band_edges_from_the_vacuum_eV": {"r²SCAN+rVV10": {"highest_filled": -8.15, "lowest_empty": -1.93}, "HSE06-D3(BJ)": {"highest_filled": -9.09, "lowest_empty": -1.75}}}}, "precursor_on_the_clean_surfaces": {"Ru(0001)": {"cell": "1.01 nm², 64 atoms before the gas, 3×3 k-points and 540 eV", "whole_molecule": {"held_by": "9 bonds between its C and the face's Ru, 3 bonds between its O and the face's Ru and 3 bonds between its Ru and the face's Ru", "shortest_distances_Å": {"its C to the face's Ru": 2.13, "its O to the face's Ru": 2.13, "its Ru to the face's Ru": 2.76}, "its_most_stretched_bond": "C–O, by 9%", "bader_charge_of_the_bound_molecule_e": -1.49, "binding_energy_eV": {"r²SCAN+rVV10": -4.23, "rev-vdW-DF2": -3.58, "optB88-vdW": -3.28, "spread": "0.95 eV (22%)"}, "vibrations": "calculated", "desorption": {"log10_prefactor_per_second_at_250_C": 20.9, "log10_rate_constant_per_second": {"r²SCAN+rVV10": [-29.4, -19.8, -13.3], "rev-vdW-DF2": [-21.7, -13.5, -8.0], "optB88-vdW": [-18.2, -10.7, -5.6], "spread": [11.2, 9.1, 7.7]}}}, "fastest_reaction_by_r²SCAN+rVV10_at_250_C": {"equation": "Ru(chd)(CO)₃ → Ru(chd)(CO)₂* + CO*", "doubts": ["Some of these results are doubtful; see the notes after them."], "sort": "scission of its Ru–CO bond", "lengths_at_its_top_Å": {"Ru–C, parting": 2.95}, "bader_charge_of_the_gas's_atoms_at_its_end_e": -1.12, "barrier_eV": {"r²SCAN+rVV10": 0.16, "rev-vdW-DF2": 0.14, "optB88-vdW": 0.06, "spread": "0.10 eV (62%)"}, "reaction_energy_eV": {"r²SCAN+rVV10": -4.79, "rev-vdW-DF2": -4.15, "optB88-vdW": -3.99, "spread": "0.80 eV (17%)"}, "vibrations": "calculated", "log10_prefactor_per_second_at_250_C": 13.0, "notes_on_the_results": {"doubts": ["Its reaction energy is that of a lower form of the product, to which no way was calculated."]}}, "log10_rate_of_the_fastest_reaction_per_site_per_second": {"r²SCAN+rVV10": [4.2, 4.1, 4.1], "rev-vdW-DF2": [4.2, 4.1, 4.1], "optB88-vdW": [4.2, 4.2, 4.1], "spread": [0.0, 0.1, 0.0]}, "other_reactions": [{"equation": "Ru(chd)(CO)₃ → C₉H₇O₃Ru* + H*, by C–H scission", "doubts": ["Some of these results are doubtful; see the notes after them."], "r²SCAN+rVV10": {"reaction_energy_eV": -3.67}, "notes_on_the_results": {"doubts": ["Another proposed path, which might be lower, came to nothing in DFT."]}}]}, "SiO₂": {"cell": "1.45 nm², 101 atoms before the gas, 1×1 k-points and 540 eV", "whole_molecule": {"held_by": "2 hydrogen bonds between its O and the face's H", "shortest_distances_Å": {"its O to the face's H": 1.79}, "bader_charge_of_the_bound_molecule_e": 0.03, "binding_energy_eV": {"r²SCAN+rVV10": -0.96, "rev-vdW-DF2": -0.81, "optB88-vdW": -1.17, "HSE06-D3(BJ)": -1.04, "ωB97M-V": -0.96, "spread": "0.36 eV (37%)"}, "vibrations": "calculated", "desorption": {"log10_prefactor_per_second_at_250_C": 19.0, "log10_rate_constant_per_second": {"r²SCAN+rVV10": [8.9, 10.8, 12.1], "rev-vdW-DF2": [10.7, 12.3, "at once"], "optB88-vdW": [6.4, 8.8, 10.4], "HSE06-D3(BJ)": [7.9, 10.1, 11.5], "ωB97M-V": [8.9, 10.8, 12.1], "spread": [4.3, 3.5, null]}}}, "fastest_reaction_by_r²SCAN+rVV10_at_250_C": {"equation": "Ru(chd)(CO)₃ → Ru(chd)(CO)₂* + CO", "doubts": ["Some of these results are doubtful; see the notes after them."], "sort": "loss of its CO to the gas", "lengths_at_its_top_Å": {"Ru–C, parting": 3.04, "Ru–O, forming": 2.7}, "barrier_eV": {"r²SCAN+rVV10": 1.84, "rev-vdW-DF2": 1.8, "optB88-vdW": 1.75, "HSE06-D3(BJ)": 1.83, "ωB97M-V": 1.55, "spread": "0.29 eV (16%)"}, "reaction_energy_with_the_by_product_in_the_gas_eV": {"r²SCAN+rVV10": 0.91, "rev-vdW-DF2": 0.96, "optB88-vdW": 0.65, "HSE06-D3(BJ)": 0.76, "ωB97M-V": 0.55, "spread": "0.41 eV (45%)"}, "the_same_with_the_product_settled_to_a_lower_form_which_the_rates_do_not_use_eV": {"r²SCAN+rVV10": 0.72, "rev-vdW-DF2": 0.78, "optB88-vdW": 0.41, "HSE06-D3(BJ)": 0.58, "ωB97M-V": 0.39, "spread": "0.39 eV (54%)"}, "desorption_barrier_of_the_by_product_eV": {"r²SCAN+rVV10": 0.13, "rev-vdW-DF2": 0.11, "optB88-vdW": 0.16, "HSE06-D3(BJ)": 0.14, "ωB97M-V": 0.12, "spread": "0.05 eV (38%)"}, "vibrations": "calculated and estimated", "log10_prefactor_per_second_at_250_C": 14.9, "notes_on_the_results": {"doubts": ["Another proposed path, which might be lower, came to nothing in DFT."]}}, "log10_rate_of_the_fastest_reaction_per_site_per_second": {"r²SCAN+rVV10": [-8.2, -9.3, -7.9], "rev-vdW-DF2": [-10.3, -10.4, -8.8], "optB88-vdW": [-5.8, -6.6, -5.6], "HSE06-D3(BJ)": [-9.1, -8.5, -7.2], "ωB97M-V": [-7.9, -6.6, -5.6], "spread": [4.5, 3.8, 3.2]}, "other_reactions": [{"equation": "O–H* + Ru(chd)(CO)₃ → O–Ru(CO)₃(chd·H)*", "doubts": ["Its top is the highest structure on the lowest way through all that DFT's search calculated, and may be no true saddle."], "r²SCAN+rVV10": {"reaction_energy_eV": -0.69}, "notes_on_the_results": {"doubts": ["At 250 °C its product mostly falls back."]}}]}}, "inhibitor_on_the_clean_surfaces": {"Ru(0001)": {"cell": "1.01 nm², 64 atoms before the gas, 3×3 k-points and 540 eV", "whole_molecule": {"held_by": "2 bonds between its C and the face's Ru, 2 bonds between its O and the face's Ru and 1 bond between its H and the face's Ru", "shortest_distances_Å": {"its C to the face's Ru": 2.16, "its O to the face's Ru": 2.12, "its H to the face's Ru": 1.82}, "its_most_stretched_bond": "C–O, by 12%", "bader_charge_of_the_bound_molecule_e": -0.56, "binding_energy_eV": {"r²SCAN+rVV10": -1.67, "rev-vdW-DF2": -1.35, "optB88-vdW": -1.28, "spread": "0.39 eV (23%)"}, "vibrations": "calculated", "desorption": {"log10_prefactor_per_second_at_250_C": 18.3, "log10_rate_constant_per_second": {"r²SCAN+rVV10": [-1.5, 2.3, 4.8], "rev-vdW-DF2": [2.2, 5.3, 7.4], "optB88-vdW": [3.1, 6.0, 8.0], "spread": [4.6, 3.7, 3.2]}}}, "fastest_reaction_by_r²SCAN+rVV10_at_250_C": {"equation": "butanal → C₄H₇O* + H*, by C–H scission", "doubts": ["Some of these results are doubtful; see the notes after them."], "sort": "scission of one of its C–H bonds", "lengths_at_its_top_Å": {"C–H, parting": 1.49}, "bader_charge_of_the_gas's_atoms_at_its_end_e": -0.89, "barrier_eV": {"r²SCAN+rVV10": 0.11, "rev-vdW-DF2": 0.15, "optB88-vdW": 0.22, "spread": "0.11 eV (100%)"}, "top_eV": {"r²SCAN+rVV10": -1.56, "rev-vdW-DF2": -1.21, "optB88-vdW": -1.06, "spread": "0.50 eV (32%)"}, "vibrations": "calculated", "log10_prefactor_per_second_at_250_C": 13.0, "notes_on_the_results": {"doubts": ["Its reaction energy is that of a lower form of the product, to which no way was calculated."]}}}, "SiO₂": {"cell": "1.45 nm², 101 atoms before the gas, 1×1 k-points and 540 eV", "whole_molecule": {"held_by": "2 hydrogen bonds between its O and the face's H", "shortest_distances_Å": {"its O to the face's H": 1.8}, "bader_charge_of_the_bound_molecule_e": 0.05, "binding_energy_eV": {"r²SCAN+rVV10": -1.19, "rev-vdW-DF2": -1.14, "optB88-vdW": -1.36, "HSE06-D3(BJ)": -1.23, "ωB97M-V": -1.19, "spread": "0.22 eV (18%)"}, "vibrations": "calculated", "desorption": {"log10_prefactor_per_second_at_250_C": 18.0, "log10_rate_constant_per_second": {"r²SCAN+rVV10": [5.1, 7.6, 9.2], "rev-vdW-DF2": [5.7, 8.1, 9.6], "optB88-vdW": [3.0, 5.9, 7.8], "HSE06-D3(BJ)": [4.6, 7.2, 8.9], "ωB97M-V": [5.1, 7.6, 9.2], "spread": [2.7, 2.2, 1.8]}}}, "fastest_reaction_by_r²SCAN+rVV10_at_250_C": {"equation": "O–H* + butanal → O–(butanal·H)*", "doubts": ["Some of these results are doubtful; see the notes after them."], "sort": "addition of the face's O–H across its C=O bond", "lengths_at_its_top_Å": {"O–H, parting": 1.63, "H–O, forming": 1.02, "C–O, forming": 2.07}, "bader_charge_of_the_gas's_atoms_at_its_end_e": -0.03, "barrier_eV": {"r²SCAN+rVV10": 1.19, "rev-vdW-DF2": 1.15, "optB88-vdW": 1.25, "HSE06-D3(BJ)": 1.35, "ωB97M-V": 1.41, "spread": "0.26 eV (22%)"}, "top_eV": {"r²SCAN+rVV10": 0.0, "rev-vdW-DF2": 0.01, "optB88-vdW": -0.12, "HSE06-D3(BJ)": 0.12, "ωB97M-V": 0.22, "spread": "0.34 eV"}, "vibrations": "calculated", "log10_prefactor_per_second_at_250_C": 12.4, "notes_on_the_results": {"doubts": ["By r²SCAN+rVV10 at 250 °C its product mostly falls back, so its rate rests on the assumed further step, and would be higher if that is quicker."]}}, "other_reactions": [{"equation": "butanal → C₄H₈O*, with new covalent bonds"}]}}, "inhibitor_layers": {"Ru(0001)": {"form": "a layer of C₄H₇O from butanal, held by C–Ru and O–Ru bonds (butanal → C₄H₇O* + ½ H₂)", "molecules_in_the_cell": 6, "molecules_per_nm2": 3.8, "height_Å": 4.8, "bonds_to_the_face": {"C–Ru": {"for_each_molecule": 3.0, "mean_Å": 2.32}, "O–Ru": {"for_each_molecule": 1.5, "mean_Å": 2.18}}, "share_of_the_face_hidden_from_above": 0.96, "widest_opening_from_above_Å": 0.7, "widest_opening_with_one_missing_Å": 2.8, "energy_of_adding_the_first_eV": {"r²SCAN+rVV10": -1.62, "rev-vdW-DF2": -1.35, "optB88-vdW": -1.27, "spread": "0.35 eV (22%)"}}, "SiO₂": {"no_layer": "No layer was built, since by r²SCAN+rVV10 the whole molecule leaves within a second even at 100 °C, and no reaction that was found would leave a lasting product within an hour at 1 kPa and up to 400 °C."}}, "precursor_on_a_full_layer": {"Ru(0001)": {"cell": "1.57 nm², with 172 atoms in the slab and its layer, 2×2 k-points and a cutoff of 540 eV", "whole_molecule": {"held_by": "no bond or hydrogen bond, going by distances", "shortest_distances_Å": {"its H to an inhibitor's O": 2.27}, "height_of_its_Ru_above_the_undisturbed_layer's_highest_heavy_atom_Å": 1.9, "bader_charge_of_the_bound_molecule_e": -0.01, "binding_energy_eV": {"r²SCAN+rVV10": -0.76, "rev-vdW-DF2": -0.63, "optB88-vdW": -0.87, "spread": "0.24 eV (32%)"}, "vibrations": "estimated", "desorption": {"log10_prefactor_per_second_at_250_C": 18.1, "log10_rate_constant_per_second": {"r²SCAN+rVV10": [10.4, 11.9, 12.8], "rev-vdW-DF2": [11.9, "at once", "at once"], "optB88-vdW": [9.0, 10.8, 11.9], "spread": [2.9, null, null]}}}, "fastest_reaction_by_r²SCAN+rVV10_at_250_C": {"equation": "Ru(chd)(CO)₃ → C₉H₇O₃Ru* + H*, by C–H scission", "doubts": ["Some of these results are doubtful; see the notes after them."], "sort": "scission of one of its C–H bonds", "lengths_at_its_top_Å": {"C–H, parting": 1.68}, "barrier_eV": {"r²SCAN+rVV10": 1.3, "rev-vdW-DF2": 1.32, "optB88-vdW": 1.23, "spread": "0.09 eV (7%)"}, "top_eV": {"r²SCAN+rVV10": 0.55, "rev-vdW-DF2": 0.69, "optB88-vdW": 0.36, "spread": "0.33 eV (60%)"}, "reaction_energy_eV": {"r²SCAN+rVV10": 0.34, "rev-vdW-DF2": 0.43, "optB88-vdW": 0.04, "spread": "0.39 eV (115%)"}, "vibrations": "estimated", "log10_prefactor_per_second_at_250_C": 11.9, "notes_on_the_results": {"doubts": ["By r²SCAN+rVV10 at 250 °C its H could return within a second, so its rate holds only if that H is carried off.", "Its product has a RuC₉H₇O₃ with no bond to the face or the layer. Whether that would stay wasn't calculated.", "The search moved inhibitors by up to 3.2 Å across the face, and the energies include that. No barrier to those moves was calculated, so the layer may block more than this shows."]}}, "log10_rate_of_the_fastest_reaction_per_site_per_second": {"r²SCAN+rVV10": [-7.8, -6.8, -6.0], "rev-vdW-DF2": [-9.6, -8.2, -7.2], "optB88-vdW": [-5.6, -5.0, -4.5], "spread": [4.0, 3.2, 2.7]}, "other_reactions": [{"equation": "Ru(chd)(CO)₃ → Ru(chd)(CO)₂* + CO*", "doubts": ["Some of these results are doubtful; see the notes after them."], "r²SCAN+rVV10": {"reaction_energy_eV": -1.04}, "notes_on_the_results": {"doubts": ["Its saddle wasn't followed down to the reactants and the products.", "Its product is a neutral RuC₈H₈O₂ with no bond to the face or the layer, which could desorb. That wasn't calculated, so its rate isn't that of anything's staying, and leaves out any escape before that product falls back."]}}, {"equation": "[C₄H₇O]* + Ru(chd)(CO)₃ → [C₄H₇O]Ru(chd)(CO)₂* + CO, where the inhibitor's group is in square brackets", "doubts": ["Its by-product was started where a simple model of dispersion holds it well, so it may bind more strongly elsewhere on the surface.", "Some of these results are doubtful; see the notes after them."], "r²SCAN+rVV10": {"reaction_energy_with_the_by_product_in_the_gas_eV": 1.09}, "notes_on_the_results": {"doubts": ["Its saddle wasn't followed down to the reactants and the products."]}}]}}, "precursor_on_a_layer_with_one_molecule_missing": {"Ru(0001)": {"cell": "1.57 nm², with 160 atoms in the slab and its layer, 2×2 k-points and a cutoff of 540 eV", "doubts": ["Some of these results are doubtful; see the notes after them."], "whole_molecule": {"held_by": "bonding of its O to the face's Ru", "shortest_distances_Å": {"its O to the face's Ru": 2.3}, "height_of_its_Ru_above_the_undisturbed_layer's_highest_heavy_atom_Å": 0.8, "bader_charge_of_the_bound_molecule_e": -0.04, "binding_energy_eV": {"r²SCAN+rVV10": -0.74, "rev-vdW-DF2": -0.49, "optB88-vdW": -0.88, "spread": "0.39 eV (53%)"}, "vibrations": "estimated", "desorption": {"log10_prefactor_per_second_at_250_C": 18.6, "log10_rate_constant_per_second": {"r²SCAN+rVV10": [10.4, 12.0, 13.0], "rev-vdW-DF2": ["at once", "at once", "at once"], "optB88-vdW": [8.7, 10.6, 11.9]}}}, "fastest_reaction_by_r²SCAN+rVV10_at_250_C": {"equation": "Ru(chd)(CO)₃ → C₉H₇O₃Ru* + H*, by C–H scission", "doubts": ["Some of these results are doubtful; see the notes after them."], "sort": "scission of one of its C–H bonds", "lengths_at_its_top_Å": {"C–H, parting": 1.37}, "barrier_eV": {"r²SCAN+rVV10": 0.45, "rev-vdW-DF2": 0.59, "optB88-vdW": 0.88, "spread": "0.43 eV (96%)"}, "reaction_energy_eV": {"r²SCAN+rVV10": -1.56, "rev-vdW-DF2": -1.2, "optB88-vdW": -1.44, "spread": "0.36 eV (23%)"}, "vibrations": "estimated", "log10_prefactor_per_second_at_250_C": 11.4, "notes_on_the_results": {"doubts": ["Its saddle wasn't followed down to the reactants and the products.", "The search moved inhibitors by up to 1.8 Å across the face, and the energies include that. No barrier to those moves was calculated, so the layer may block more than this shows."]}}, "log10_rate_of_the_fastest_reaction_per_site_per_second": {"r²SCAN+rVV10": [1.1, 0.2, -0.3], "rev-vdW-DF2": [-3.4, -3.4, -3.4], "optB88-vdW": [-2.0, -2.0, -1.9], "spread": [4.5, 3.6, 3.1]}, "notes_on_the_results": {"doubts": ["The whole precursor binds more strongly once it has entered between the inhibitors, which is listed as a reaction.", "The search moved inhibitors by up to 1.5 Å across the face, and the energies include that. No barrier to those moves was calculated, so the layer may block more than this shows."]}}}, "comparison": {"about": "These are calculated steps on ideal slabs, and no forecast of whether or where a film grows, even where the methods agree. A rule that we built on such steps called 22 of 50 published cases of selective deposition rightly (44%), where always saying “no selectivity” gets 25. What follows comes from the same states as the rates above. The precursor's uptake is how often an empty site gains it for at least a second. Where the bound molecule stays that long, every collision is assumed to count, less any that a calculated saddle before that state turns back. Otherwise it's the collisions times the chance of its likeliest reaction that leaves its central atom there. It has a range where a product can fall back or carry that atom off, or where the whole molecule, if it ignored its neighbours, would fill most sites but leaves within a second, as the further step that uses that state up takes a second or no time. Where r²SCAN+rVV10 has a by-product leave within that second, its calculated exit is the further step, and gives no range. By our own criterion the inhibitor stays where a lone molecule takes the layer's form within 100 s at 100 Pa, and then can't return to the gas within a second. A form that loses an H to a metal, or an acidic one to a bare metallic nitride's N or a metal's adsorbed O (whose hop to the metal is assumed), stays instead unless it's over 0.2 eV uphill in free energy, with that H adsorbed or gone as H₂ at 0.1 Pa, and always where we lack the H's energy. The layer is then taken to be complete, unless heat removes one of its molecules, or takes one over the top of a scission on a metal (other than a β hydrogen's), within a second, which may only thin it, and the precursor then has no rate. Nor has it where a form that wouldn't last crosses such a top, or loses one of two fragments other than H, sooner than it returns to the gas. Otherwise, where no form stays the surface is taken to be clean, though a few molecules may still break there, and where only another form does, whose layer wasn't calculated, the precursor has no rate. A layer is full by our own cut-off on what a further molecule gains, and a missing molecule's site is as it was before the inhibitor came. Further bonds, cross-links and reactions of a molecule's leftover ligands are left out, and only a few sorts of loss were searched. A form that has given off a by-product is assumed not to return, though on a hydroxylated oxide it might, by taking a neighbouring OH's proton.", "the_inhibitor's_fate": {"Ru(0001)": {"note": "These leave out its decomposition, which has no calculated rate.", "r²SCAN+rVV10": ["stays unless it decomposes", "stays unless it decomposes", "stays unless it decomposes"], "rev-vdW-DF2": ["stays unless it decomposes", "stays unless it decomposes", "stays unless it decomposes"], "optB88-vdW": ["stays unless it decomposes", "stays unless it decomposes", "stays unless it decomposes"]}, "SiO₂": {"r²SCAN+rVV10": ["reacts too slowly to stay", "reacts too slowly to stay", "reacts too slowly to stay"], "rev-vdW-DF2": ["reacts too slowly to stay", "reacts too slowly to stay", "reacts too slowly to stay"], "optB88-vdW": ["reacts too slowly to stay", "reacts too slowly to stay", "reacts too slowly to stay"], "HSE06-D3(BJ)": ["reacts too slowly to stay", "reacts too slowly to stay", "reacts too slowly to stay"], "ωB97M-V": ["reacts too slowly to stay", "reacts too slowly to stay", "reacts too slowly to stay"]}}, "log10_of_the_precursor's_uptake_on_Ru(0001)_over_that_on_SiO₂": {"without the inhibitor": {"r²SCAN+rVV10": ["4.6 to 12.4", "4.8 to 13.5", "4.9 to 12.0"], "rev-vdW-DF2": ["5.1 to 14.5", "5.2 to 14.6", "5.3 to 12.9"], "optB88-vdW": ["1.5 to 10.0", "2.3 to 10.7", "2.8 to 9.7"], "spread": [4.5, 3.9, 3.2]}}, "at_250_C": {"the inhibitor": "By r²SCAN+rVV10, on Ru(0001) the inhibitor stays unless it decomposes, and on SiO₂ it reacts too slowly to stay. On Ru(0001) no rate is given for the layer's loss by heat or H₂. The film's own surface is like Ru(0001), so in this model further doses of the inhibitor would fare on the film as they do there.", "without the inhibitor": "By r²SCAN+rVV10, on Ru(0001) the precursor binds by 4.2 eV and stays, and is assumed to be taken up at every collision, which is an upper limit, as any barrier on its way in is left out. On SiO₂ the precursor is taken up by reacting (Ru(chd)(CO)₃ → Ru(chd)(CO)₂* + CO), at about 10^-9 s⁻¹, or at very roughly 10^-1 s⁻¹ if the product of another path (O–H* + Ru(chd)(CO)₃ → O–Ru(CO)₃(chd·H)*), which can fall back, is used up at once. On SiO₂ that reaction may have an easier way than the one that is given, so the rate may be too low. Its calculated uptake is at least tenfold faster on Ru(0001) by all 3 methods."}}}